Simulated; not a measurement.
{"formula": "Ba6Zn5In", "space_group": "Cmmm", "property": "Bader charges", "method": {"name": "r²SCAN, with Bader's analysis of the density", "program": "our DFT code", "known_error": "In our tests on over 100 crystals, our DFT code's and VASP's mean charges of an element differed by 0.01 e in the median, and by about 0.3 e at most, in perchlorates, where our DFT code's match a calculation with all the electrons."}, "notes": ["Sites are numbered by element in the order of the structure's list, and are given only where an element's atoms differ by 0.05 e or more.", "A Bader charge is not an oxidation state: in a salt it's usually smaller, and in an alloy it also counts how the atoms share the space.", "Our own script averages the atoms' charges, and gives any maximum of the density on a bond between two like atoms of a non-metal or metalloid to those atoms.", "Electrons between the atoms, as in an electride, count as an atom's unless the density has a maximum there."], "structure": {"cell": {"a": 5.795, "b": 17.41, "c": 8.283}, "sites": [["Ba", "4k", 0, 0, 0.2408], ["Ba", "8n", 0, 0.3308, 0.2481], ["Zn", "2b", 0.5, 0, 0], ["Zn", "4i", 0, 0.1669, 0], ["Zn", "4j", 0, 0.1598, 0.5], ["In", "2c", 0.5, 0, 0.5]], "relaxed_in": "r²SCAN", "starting_structure": "a calculated one from the Alexandria database"}, "values": {"mean_charges_e": {"Ba": 1.06, "Zn": -1.01, "In": -1.27}, "charges_of_unlike_sites_e": {"Zn1": -0.97, "Zn2": -1.07, "Zn3": -0.98}, "mean_basin_volumes_Å3": {"Ba": 31.4, "Zn": 36.9, "In": 44.6}}, "ground_state": {"method": "r²SCAN", "program": "our DFT code", "energy_above_hull_meV_per_atom": 44, "magnetic_order": "none"}, "run_times": {"this_property": ["Our DFT code, r²SCAN single point with Bader charges (12 atoms, 216 k-points): 16 s on 16 vCPUs (AMD EPYC)."]}}